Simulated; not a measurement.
{"formula": "Ca2MgPt3", "space_group": "R-3m", "property": "orbital make-up of the electronic states", "method": {"name": "r²SCAN, with Löwdin's projections of the states", "program": "our DFT code", "known_error": "In our tests on 61 crystals, our DFT code and VASP agreed within 0.05 eV on a centre and 1 point on a share nine times in ten, but another choice of orbitals often changes a share by 10 to 60% of itself, and typically moves a centre by 0.1 eV, or by 0.3 for an early metal's d and 0.7 for a metal's p."}, "notes": ["Our DFT code projects the states on free atoms' orbitals, made orthogonal by Löwdin's method, and our own script averages over energy, so counts and shares are approximate.", "A shell's centre is the mean energy of the middle 80% of its filled states, over all its element's atoms, and its marks are the means around their 10% and 90% points. Its count includes its share of the bonds, so a formally empty shell has one too.", "Energies are from the Fermi level, and states are counted down to −12 eV. A shell may have gaps between its marks, so its centre is a mean and needn't be a level. Weight in a distant band can pull a mark far out, and the centre too.", "Densities of states are of both spins, and are converged to about 5%, except beside narrow peaks and in dips. Those at the Fermi level are averaged over about 0.1 eV, so beside a steep edge they take in its tail.", "The empty d shell of Ca is projected on for the shares, and not for the counts.", "The d shell of Ca is wide enough to take in part of the neighbours' states, so its weight at the Fermi level can be too high.", "These states are calculated without spin–orbit coupling, which would split Pt 5d."], "caution": "Some of these results are doubtful; see the notes after them.", "values": {"filled_shells": {"Pt 5d": {"electrons_per_atom": 9.3, "centre_eV": -3.2, "lower_mark_eV": -4.7, "upper_mark_eV": -1.6}}, "states_at_the_fermi_level_per_eV_per_atom": 0.35, "mean_states_per_eV_per_atom_in_ranges_from_the_fermi_level": {"−1.5 to 0 eV": 0.39, "−0.3 to 0 eV": 0.36, "0 to 0.3 eV": 0.36, "0 to 1.5 eV": 0.39}, "shares_at_the_fermi_level_percent": {"Pt 5d": 25, "Ca 3d": 21, "the rest": 53}, "states_at_the_fermi_level_per_eV_per_atom_of_its_element": {"Ca 3d": 0.23, "Pt 5d": 0.18}}, "structure": {"cell": {"a": 5.635, "c": 12.504}, "sites": [["Ca", "6c", 0, 0, 0.3756], ["Mg", "3a", 0, 0, 0], ["Pt", "9d", 0.5, 0, 0.5]], "relaxed_in": "r²SCAN", "starting_structure": "a calculated one from the Alexandria database"}, "ground_state": {"method": "r²SCAN", "program": "our DFT code", "energy_above_hull_meV_per_atom": 0, "magnetic_order": "none"}, "notes_on_the_results": {"notes": ["Within 1.5 eV of the Fermi level the density of states, per eV and atom and averaged over about 0.1 eV, is highest (0.68) at the lower end of that range. Within 1.5 eV of the Fermi level it is lowest (0.26) at −1.05 eV.", "The rest of the states lies in shells that aren't named, such as most elements' outer s, or in no orbital, as between the atoms. At the Fermi level it is so large that the named shells are a poor description. Most metals' empty p shells aren't projected on, so their neighbours' counts and shares take in part of that weight."]}, "run_times": {"this_property": ["Our DFT code, r²SCAN single point with density of states, 2 runs (6 atoms, 8×8×8 k-mesh, 15×15×15 k-mesh for the density of states): 12 s each on 16 vCPUs (AMD EPYC).", "Of these, the runs added for the analysis of the shells (methods run: r²SCAN) used 3.2 vCPU-minutes.", "Of these, the runs added for the analysis of the Fermi level (methods run: r²SCAN) used 3.2 vCPU-minutes.", "A calculation may also rest on runs that weren't added for it."]}}